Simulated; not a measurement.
{"formula": "Bi2Mo3O12", "space_group": "P2_1/c", "property": "point defect", "of": {"defect": "Nb on Mo's site", "site": ["Mo", "4e", 0.4241, 0.6501, 0.1073]}, "method": {"name": "HSE06 supercell at one k-point, with the atoms held where r²SCAN left them after a search in PBEsol, and corrected for its size", "program": "VASP 6.6.1, with our DFT code for the band gap and the permittivities, and pydefect 0.10.1 for the correction", "known_error": "Only two deep acceptors' levels were checked, which were 0.06 and 0.13 eV deeper than measured."}, "notes": ["Where Nb has a partly filled d or f shell, its levels are less sure, since its structures and spins are r²SCAN's, and a hybrid too can misplace such a shell.", "This Nb has no valence electron left to give once the defect's charge is −1, so at +1 the further holes are on the host's atoms, some of which may have formed a new bond. Only the nearest neighbours are listed, so longer bonds may be left out.", "In such a compound of Bi and Mo, HSE06's gap may be too wide as well as too narrow, and the levels' depths err with it.", "The remaining notes are on the crystal's structure and ground state.", "With spin–orbit coupling a gap in r²SCAN is usually too narrow, so it needn't be nearer the real one than the gap without."], "caution": "Some of these results are doubtful; see the notes after them.", "structure": {"cell": {"a": 7.709, "b": 11.463, "c": 11.951, "beta": 114.61}, "sites": [["Bi", "4e", 0.09, 0.1294, 0.4181], ["Bi", "4e", 0.2634, 0.6329, 0.7562], ["Mo", "4e", 0.0435, 0.6139, 0.4191], ["Mo", "4e", 0.2601, 0.1321, 0.8006], ["Mo", "4e", 0.4241, 0.6501, 0.1073], ["O", "4e", 0.0444, 0.2087, 0.8007], ["O", "4e", 0.0606, 0.0542, 0.2394], ["O", "4e", 0.1276, 0.2108, 0.0783], ["O", "4e", 0.1345, 0.5493, 0.5777], ["O", "4e", 0.1564, 0.0584, 0.6603], ["O", "4e", 0.2219, 0.6962, 0.1489], ["O", "4e", 0.2319, 0.7043, 0.4328], ["O", "4e", 0.2962, 0.5606, 0.9791], ["O", "4e", 0.3035, 0.0289, 0.9111], ["O", "4e", 0.3754, 0.2069, 0.4284], ["O", "4e", 0.4568, 0.0503, 0.2799], ["O", "4e", 0.4881, 0.185, 0.7973]], "relaxed_in": "r²SCAN", "starting_structure": "a calculated one from the Materials Project"}, "values": {"host_band_gap_eV": 3.68, "stable_charges": [2, 1, -1], "transition_levels": [{"charges": "+2/+1", "above_valence_band_eV": 0.84, "below_conduction_band_eV": 2.84}, {"charges": "+1/-1", "above_valence_band_eV": 0.85, "below_conduction_band_eV": 2.84}]}, "ground_state": {"method": "r²SCAN", "program": "our DFT code", "energy_above_hull_meV_per_atom": 0, "magnetic_order": "none"}, "notes_on_the_results": {"notes": ["Charges from +3 to −1 were calculated, in a supercell of 136 atoms whose images lie 12.0 Å apart. There, at one mean-value k-point, away from Γ, VASP relaxed 15 defect structures with PBEsol, and then, with r²SCAN, the best at each charge that the defect held. A relaxation stops, often at its first step in the second functional, once it is predicted to gain under 4 meV more in the first or 8 meV in the second, and that gain is counted. One that runs out of steps may have up to 50 meV left. The size correction (after Kumagai and Oba) uses a static permittivity of 18 to 37 by axis. Of three sites it is on the one that is lowest at a charge of −1, by 0.11 and 0.16 eV in PBEsol. Its other charges were started only there, and on another site its levels may differ.", "VASP then ran HSE06 on five of the defect's structures and on the perfect cell, with the atoms held. Those are the states that were stable in r²SCAN or might become so, and the hybrid hasn't tested any other charge. The valence-band top is the perfect cell's highest level, moved by r²SCAN's step from its k-point to the true top, and the gap of 3.7 eV is HSE06's by our DFT code. These values leave out spin–orbit coupling, which narrows the ground state's gap by 0.17 eV.", "As the Fermi level rises through the gap, the defect's charge goes from +2 to +1, then −1. (+2/+1) lies 0.84 eV above the valence-band top and 2.84 eV below the conduction-band bottom. (+1/−1) lies 0.85 eV above the valence-band top and 2.84 eV below the conduction-band bottom. It takes more than one electron at once (negative U), and there the charge 0 lies 0.43 eV higher.", "Counting from the valence-band top, the study from r²SCAN's energies, in the same gap, has (+2/−1) at 0.71 eV.", "At a charge of −1, it has 4 O at 1.81 to 2.00 Å, where Mo had 4 O at 1.71 to 1.90 Å. At a charge of +1, it has 6 O at 1.92 to 2.09 Å, where Mo had 5 O at 1.71 to 2.17 Å, and lies 0.6 Å off the site, and one O atom has moved 1.2 Å off its site. At a charge of +2, with one unpaired electron and 90% of the atoms' spin on two O, it has 6 O at 1.87 to 2.21 Å, where Mo had 5 O at 1.71 to 2.17 Å, and lies 0.8 Å off the site, and one O atom has moved 1.3 Å off its site.", "At a charge of +2, HSE06 leaves a force of 1.0 eV/Å, net of any in the perfect cell, on an atom, so that state might gain up to some tenths of an eV by relaxing.", "Another form of this crystal is 1 meV per atom lower, so this one may be unstable to a distortion that this supercell can't hold.", "The remaining notes are on the crystal's structure and ground state.", "The ground state's band edges weren't searched for again with spin–orbit coupling, so its gap with that may be too wide.", "Without spin–orbit coupling, a wide gap in r²SCAN of an oxide of Bi is typically within about 10% of the measured edge of absorption."]}, "run_times": {"this_property": ["Our DFT code, r²SCAN single point (68 atoms, 12 k-points): 19 s on 16 vCPUs (AMD EPYC).", "Our DFT code, HSE06 single point with band energies (68 atoms, 6 k-points, bands at 3 k-points): 7.0 min on 32 vCPUs (AMD EPYC).", "Our DFT code, r²SCAN single point with band energies (68 atoms, 24 k-points, bands at 4 k-points): 31 s on 16 vCPUs (AMD EPYC).", "Our DFT code, r²SCAN DFPT Γ-point phonons, permittivity and Born charges with their ground state (68 atoms, 20 k-points, further k-points of its own for the field's response): 13 min on 16 vCPUs (AMD EPYC).", "pydefect, finite-size charge corrections, 27 runs: 2 to 12 s each on 4 vCPUs, summing to 1.8 min.", "Its runs, timed or not, include those on the perfect crystal, and the semilocal search for the defect's structures."]}}